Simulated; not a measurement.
{"formula": "Mg7(PO4)2(OH)8", "space_group": "P2_1/c", "property": "relaxed structure and formation energy", "method": {"name": "r²SCAN", "program": "dft", "known_error": "On oxides and halides in our tests, it missed measured formation enthalpies by 0.07 eV per atom and volumes by 1% on average. Its competing phases and elements may have used any of our builds. Put on one zero, their energies agreed within 0.13 meV per atom in nine of ten, but about one magnetic run in fifty ended in another state."}, "notes": ["The hull is built from a list of measured and predicted phases of these elements, in the same method. Most of those were relaxed by a learned potential and then loosely by DFT, which in a few left the potential's cell as it was.", "The formation energy leaves out zero-point energy, which matters with so much hydrogen.", "A label such as Mg1 counts that element's sites, in the structure's order.", "The formation energy is relative to hcp Mg, H₂ molecules, black P (measured enthalpies usually start from red P or else from white P, which lies higher) and O₂ molecules.", "Our list of phases has no other structure of this formula, so none was compared.", "The gap in r²SCAN is typically 20 to 30% too narrow, by our tests."], "values": {"formation_energy_eV_per_atom": -2.275, "energy_above_hull_meV_per_atom": 0, "cohesive_energy_eV_per_atom": 4.79, "band_gap_eV": 5.81, "gap_is_direct": false, "least_direct_gap_eV": 5.85, "density_g_per_cm3": 2.83, "volume_Å3_per_atom": 8.83, "magnetic_order": "none", "dimensions_of_bonding": 3, "is_polar": false, "nearest_neighbours_Å": {"H–O": 0.97, "P–O": 1.53, "Mg–O": 2.0}, "neighbours": {"Mg1": "6 O (2 at 2.05, 2 at 2.13 and 2 at 2.20 Å) [MgO₆ octahedron, angles 81 to 99°]", "Mg2": "6 O (5 at 2.03 to 2.11 and 1 at 2.43 Å) [MgO₆ octahedron, uneven bonds, angles 77 to 112°]", "Mg3 and Mg4": "6 O at 2.00 to 2.22 Å [MgO₆ octahedron, uneven bonds, angles 81 to 100°]", "H1": "1 O at 0.97 Å, facing 1 O at 2.12 Å (O–H···O 157°)", "H2 and H3": "1 O at 0.97 to 0.98 Å, facing 1 O at 1.90 to 1.97 Å (O–H···O 164 to 170°)", "H4": "1 O at 0.97 Å, facing 1 O at 2.71 Å (O–H···O 150°), with 1 O to the side at 2.36 Å (O–H···O 107°)", "P": "4 O (1 at 1.53, 2 at 1.54 and 1 at 1.58 Å)", "O1, O2 and O7": "1 H at 0.97 to 0.98 Å and 3 Mg at 2.00 to 2.07 Å", "O3": "1 P at 1.58 Å and 3 Mg (1 at 2.15, 1 at 2.17 and 1 at 2.22 Å)", "O4 and O5": "1 P at 1.53 to 1.54 Å and 2 Mg at 2.05 to 2.20 Å", "O6": "1 H at 0.97 Å and 4 Mg (2 at 2.08, 1 at 2.14 and 1 at 2.43 Å)", "O8": "1 P at 1.54 Å and 1 Mg at 2.13 Å"}, "shortest_distances_of_other_pairs_Å": {"Mg–Mg": 2.77}, "lowest_mixture_of_other_formulas": [{"formula": "Mg2(PO4)(OH)", "space_group": "Pnnm", "share_of_atoms": 0.545, "formation_energy_eV_per_atom": -2.6, "structure_is_by_analogy": true}, {"formula": "Mg(OH)2", "space_group": "P-3m1", "share_of_atoms": 0.455, "formation_energy_eV_per_atom": -1.871, "structure_is_from": "the Materials Project"}], "energy_above_that_mixture_meV_per_atom": -6}, "measured": ["Measured at an unlisted temperature: a = 5.250 Å, b = 11.647 Å, c = 10.502 Å and β = 113.88° (Chopin et al., European Journal of Mineralogy, 2001; COD 9005470). The relaxed volume is 0.7% smaller. In the measured cell, the relaxed fractional coordinates put every atom but H within 0.03 Å of its measured place, and every H within 0.24 Å. A measured place of H is often rough, above all where it was found with X-rays, which hardly see H and put it too near the atom that it is bonded to.", "Measured: volume 8.90 Å³/atom (diffraction)."], "structure": {"cell": {"a": 5.236, "b": 11.626, "c": 10.474, "beta": 113.9}, "sites": [["Mg", "2a", 0, 0, 0], ["Mg", "4e", 0.0494, 0.1767, 0.7888], ["Mg", "4e", 0.2514, 0.7091, 0.9957], ["Mg", "4e", 0.2547, 0.0695, 0.505], ["H", "4e", 0.2639, 0.2522, 0.6274], ["H", "4e", 0.2944, 0.5246, 0.8019], ["H", "4e", 0.3199, 0.1581, 0.3062], ["H", "4e", 0.3508, 0.6323, 0.6538], ["P", "4e", 0.3202, 0.5801, 0.2896], ["O", "4e", 0.1654, 0.6545, 0.5896], ["O", "4e", 0.1648, 0.1817, 0.6255], ["O", "4e", 0.1862, 0.5699, 0.1251], ["O", "4e", 0.2046, 0.0145, 0.8545], ["O", "4e", 0.2463, 0.6989, 0.3277], ["O", "4e", 0.3133, 0.5635, 0.8872], ["O", "4e", 0.3322, 0.1991, 0.3897], ["O", "4e", 0.3609, 0.0701, 0.1629]], "relaxed_in": "r²SCAN", "before_relaxation": {"source": "a measured one from the Crystallography Open Database", "space_group": "P2_1/c", "cell": {"a": 5.25, "b": 11.647, "c": 10.502, "beta": 113.88}, "sites": [["Mg", "2a", 0, 0, 0], ["Mg", "4e", 0.0515, 0.1769, 0.7891], ["Mg", "4e", 0.2504, 0.7099, 0.9959], ["Mg", "4e", 0.255, 0.0696, 0.5055], ["H", "4e", 0.247, 0.249, 0.62], ["H", "4e", 0.309, 0.527, 0.817], ["H", "4e", 0.324, 0.176, 0.317], ["H", "4e", 0.324, 0.628, 0.644], ["P", "4e", 0.3188, 0.5802, 0.2898], ["O", "4e", 0.1635, 0.6546, 0.5898], ["O", "4e", 0.1644, 0.1811, 0.6253], ["O", "4e", 0.1852, 0.5705, 0.1258], ["O", "4e", 0.202, 0.0144, 0.8533], ["O", "4e", 0.2454, 0.6986, 0.3274], ["O", "4e", 0.3143, 0.5639, 0.8888], ["O", "4e", 0.3344, 0.1999, 0.3906], ["O", "4e", 0.3647, 0.0698, 0.1619]]}}, "notes_on_the_results": {"notes": ["DFT reaches this structure both by itself and after a learned potential has taken the relaxation's first steps. No distortion of lower symmetry was looked for, except any that an order of spins or orbitals brings, so the crystal may be unstable against one.", "Through its 6 O, each Mg shares a face with 0 to 1 Mg, edges with 1 to 5 Mg, and corners with 2 to 6 Mg (Mg–O–Mg 120 to 138°) and 2 to 4 P. Through its 4 O, P shares corners with 8 Mg.", "The relaxed crystal is itself among the listed phases, one from the Materials Project, and the Materials Project or the COD lists a sample in its space group.", "No moments survive from a start with parallel spins.", "The band gap is indirect, from a point near k = (0.25, 0, −0.25) to Γ. The least direct gap lies at Γ. Here k is in the reciprocal axes of the conventional cell."]}, "run_times": {"relaxation_and_ground_state": ["The learned potential PET-MAD, first guess at the structure, which DFT may not use (66 atoms): 16 s on 4 vCPUs (AMD EPYC).", "r²SCAN single point, 3 runs (66 atoms): from 17 s (20 k-points, spin-polarised) to 32 s (72 k-points) on 16 vCPUs (AMD EPYC), summing to 67 s.", "r²SCAN relaxation, 2 runs (66 atoms): 17 s (12 k-points, 7 steps) and 23 s (20 k-points, 5 steps) on 16 vCPUs (AMD EPYC).", "r²SCAN single point with band energies, 2 runs (66 atoms, 20 k-points): 15 s (bands at 15 k-points) and 30 s (bands at 57 k-points) on 16 vCPUs (AMD EPYC).", "Together these used 42 vCPU-minutes."]}}